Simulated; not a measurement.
{"formula": "Ag8Au2Zn3", "space_group": "P-1", "property": "orbital make-up of the electronic states", "method": {"name": "r²SCAN, with Löwdin's projections of the states", "program": "our DFT code", "known_error": "In our tests on 61 crystals, our DFT code and VASP agreed within 0.05 eV on a centre and 1 point on a share nine times in ten, but another choice of orbitals often changes a share by 10 to 60% of itself, and typically moves a centre by 0.1 eV, or by 0.3 for an early metal's d and 0.7 for a metal's p."}, "notes": ["Our DFT code projects the states on free atoms' orbitals, made orthogonal by Löwdin's method, and our own script averages over energy, so counts and shares are approximate.", "A shell's centre is the mean energy of the middle 80% of its filled states, over all its element's atoms, and its marks are the means around their 10% and 90% points. Its count includes its share of the bonds, so a formally empty shell has one too.", "In our tests against measurement (in arXiv:1505.05245 and arXiv:2007.11150), r²SCAN put the d states of Zn and Cd 1.6 to 3.2 eV too high.", "Energies are from the Fermi level, and states are counted down to −12 eV, or −17 for Zn 3d. A shell may have gaps between its marks, so its centre is a mean and needn't be a level. Weight in a distant band can pull a mark far out, and the centre too.", "Densities of states are of both spins, and are converged to about 5%, except beside narrow peaks and in dips. Those at the Fermi level are averaged over about 0.1 eV, so beside a steep edge they take in its tail.", "These states are calculated without spin–orbit coupling, which would split Au 5d."], "caution": "Some of these results are doubtful; see the notes after them.", "structure": {"cell": {"a": 4.853, "b": 7.415, "c": 7.504, "alpha": 61.32, "beta": 78.46, "gamma": 73.48}, "sites": [["Ag", "2i", 0.0027, 0.5784, 0.1364], ["Ag", "2i", 0.0016, 0.859, 0.7157], ["Ag", "2i", 0.4933, 0.127, 0.7899], ["Ag", "2i", 0.4982, 0.5851, 0.6448], ["Au", "2i", 0.0082, 0.7184, 0.4243], ["Zn", "1a", 0, 0, 0], ["Zn", "2i", 0.4937, 0.2933, 0.0663]], "relaxed_in": "r²SCAN", "starting_structure": "a calculated one from the Alexandria database"}, "values": {"filled_shells": {"Ag 4d": {"electrons_per_atom": 9.9, "centre_eV": -4.9, "lower_mark_eV": -6.3, "upper_mark_eV": -3.5}, "Au 5d": {"electrons_per_atom": 9.8, "centre_eV": -4.38, "lower_mark_eV": -6.2, "upper_mark_eV": -2.9}, "Zn 3d": {"electrons_per_atom": 10.0, "centre_eV": -7.7, "lower_mark_eV": -7.9, "upper_mark_eV": -7.0}}, "states_at_the_fermi_level_per_eV_per_atom": 0.28, "mean_states_per_eV_per_atom_in_ranges_from_the_fermi_level": {"−1.5 to 0 eV": 0.28, "−0.3 to 0 eV": 0.28, "0 to 0.3 eV": 0.27, "0 to 1.5 eV": 0.26}, "shares_at_the_fermi_level_percent": {"Ag 4d": 9, "Au 5d": 4, "the rest": 87}, "states_at_the_fermi_level_per_eV_per_atom_of_its_element": {"Ag 4d": 0.041, "Au 5d": 0.069, "Zn 3d": 0.005}}, "ground_state": {"method": "r²SCAN", "program": "our DFT code", "energy_above_hull_meV_per_atom": 95, "magnetic_order": "none"}, "notes_on_the_results": {"notes": ["Within 1.5 eV of the Fermi level the density of states, per eV and atom and averaged over about 0.1 eV, is highest (0.29) at −0.65 eV. Within 1.5 eV of the Fermi level it is lowest (0.25) at +1.05 eV.", "The rest of the states lies in shells that aren't named, such as most elements' outer s, or in no orbital, as between the atoms. At the Fermi level it is so large that the named shells are a poor description. Most metals' empty p shells aren't projected on, so their neighbours' counts and shares take in part of that weight."]}, "run_times": {"this_property": ["Our DFT code, r²SCAN single point with density of states (13 atoms, 288 k-points, 1,540-point k-mesh for the density of states): 3.7 min on 16 vCPUs (Intel Xeon)."]}}